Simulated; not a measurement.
{"title": "Ligand's substitution by a radical, on θ-TaN(0001), with a full layer of NH in the places of the next N: first Ta(NtBu)(NEt₂)₃ binds at N–H and loses NEt₂ as HNEt₂; and in this step the radical NH₂ replaces the grafted group's NEt₂, which leaves as a radical", "sort": "ligand's substitution by a radical", "process": "Steps of this sort occur in a plasma's half-cycle of atomic layer deposition. These molecules and this surface are one of many combinations that were calculated for comparison, and need not be a working process.", "equation": "N–Ta(NtBu)(NEt₂)₂* + NH₂ → N–Ta(NtBu)(NH₂)(NEt₂)* + NEt₂", "notation": "A star marks what is bound to the surface. The atoms before a grafted atom count the surface's hydrogens that its ligands have taken, and it may be bonded to more. NtBu is tert-butylimido and NEt₂ is diethylamido.", "surface": "θ-TaN(0001), with a full layer of NH in the places of the next N, carrying the product of N–H* + Ta(NtBu)(NEt₂)₃ → N–Ta(NtBu)(NEt₂)₂* + HNEt₂. Its Ta atom is bonded to one N of the face's own", "molecules": ["Ta(NtBu)(NEt₂)₃, (tert-butylimido)tris(diethylamido)tantalum (TBTDET)", "NH₂, amino radical"], "series": [{"series": "on θ-TaN(0001), with a full layer of NH in the places of the next N: first Ta(NtBu)(NEt₂)₃ binds at N–H and loses NEt₂ as HNEt₂; and in this step the radical R replaces the grafted group's NEt₂, which leaves as a radical", "what_changes": "the radical R", "here": "NH₂"}], "method": {"slab": "The slab was cut from the bulk crystal, with 7 atomic layers, and Ta outermost on both sides. The lowest 3 are held at the bulk's places. The cell has r²SCAN+rVV10's own lattice constants. θ-TaN has the structure of WC, and isn't the usual hexagonal phase, ε. Barrier films are mostly cubic or amorphous. The full, ordered layer is an idealised ending. For this record DFT relaxed all but the 36 held atoms of the slab's 152 (Ta₄₉C₁₂H₄₀N₅₁), in a periodic cell of 10.15 by 10.15 Å at 120° (0.89 nm²) that is 27.5 Å high.", "dft": "Plane-wave PAW DFT in our DFT code, with a cutoff of 510 eV (around which the plane waves fade out), a 3×3 mesh of k-points shifted from Γ by 0.5 and 0.5 of a step, Gaussian smearing of 0.2 eV and a dipole correction. Each gas is one molecule in a box, at the same cutoff. Structures were converged on r²SCAN+rVV10's own forces, to 0.03 eV/Å unless a doubt says otherwise, by our optimiser, in which a learned potential only chooses the next point. Each energy is then a single point with a search for lower electronic states, magnetic ones included. The values in rev-vdW-DF2 and RPBE are such single points on r²SCAN+rVV10's structures, and not those methods' own minima or saddles. RPBE has no dispersion term, so can put a state that dispersion binds, as it does a large adsorbed molecule, far too high.", "search": "Paths were searched with the potential PET-MAD (PET-MAD-S 1.6, learned from r²SCAN without spin), with D3(BJ) added. From 2 choices of reacting atoms it relaxed 160 poses with the bonds half made, tried to climb from 32 of them to saddles, and drove the bonds from 52 other starts, and found 0 paths. A path, or another reaction altogether, may exist."}, "known_errors": ["This sort of step hasn't been checked against measurements. Where 17 of our saddles' energies from the gas were set against experiments, mostly for small molecules on silicon and metals, r²SCAN+rVV10 was off by 0.38 eV on average (70% of their mean size), and too low in 16. On the same structures the error was 0.30 eV (55%) in rev-vdW-DF2, 0.28 eV (51%) in RPBE.", "In 97 random steps of this kind, searched with one potential, a second search with twice the tries found a path more than 0.1 eV lower, or one with no barrier, in 16, where barriers averaged 0.9 eV. Three slower ones hadn't ended, and neither search can find a mechanism that wasn't among its routes.", "On our structures, mostly of non-metals, VASP's single points repeated 133 of r²SCAN+rVV10's barriers to 0.008 eV on average (1% of their mean size), and 159 reaction energies to 0.012 eV (1%). A finer k-mesh moved such values by under 0.01 eV on average (under 1%), and by 0.17 eV at most.", "Energies are electronic ones, extrapolated to no smearing, with no zero-point, thermal or entropy terms and no spin–orbit coupling. They hold for this slab and coverage, and the slab's size wasn't varied for this case."], "doubts": ["Some of these results are doubtful; see the notes after them."], "reacting_bonds": {"where_the_product's_search_began": "at the grafted Ta", "bonds_to_form": ["Ta108–N153"], "bonds_to_break": ["Ta108–N125"]}, "outcome": "No path for this step was found, so the barrier is unknown. One search ended thus: “The search with the potential found no path.” The product is the lowest that a separate search with the potential found, relaxed by DFT.", "values": [{"quantity": "barrier", "definition": "No path was found.", "eV": null}, {"quantity": "reaction energy", "definition": "The energy of the products apart less that of the reactants apart. It's negative where the step releases energy.", "eV": {"r²SCAN+rVV10": -0.65, "rev-vdW-DF2": -0.66, "RPBE": -1.78}, "agreement": "The slab's 2 methods with dispersion agree on the sign, and span 0.01 eV, or 2% of r²SCAN+rVV10's value. RPBE, without dispersion, has the same sign as r²SCAN+rVV10."}], "notes": ["rev-vdW-DF2's values are less sure, since the program warned of the surface after the step (density in vacuum).", "In rev-vdW-DF2 the atoms' moments differ much from r²SCAN+rVV10's in the surface before the step and the surface after the step.", "In RPBE the atoms' moments differ much from r²SCAN+rVV10's in the surface before the step and the surface after the step."], "states": {"about": "All of these are r²SCAN+rVV10's, unless a key names another method. An atom's number is its place in the cell, and a bonded neighbour is any atom within about 1.3 times the sum of the covalent radii, which at a saddle can be a mere contact. Stiff vibrations are the harmonic ones above 1300 cm⁻¹, of the atoms around the reacting bonds alone. Atoms' moments are Hirshfeld's. Where a molecule has no bound empty level, its LUMO is a state of its box. A d band's centre is taken from 10 eV below the Fermi level to 5 eV above. The dipole is the whole cell's, and is positive where its positive end is on top.", "in_order": [{"state": "the surface before the step", "is": "a minimum", "lengths_Å": {"Ta108–N125": 2.03}, "bonded_neighbours_Å": {"Ta108": "N113 1.79, N85 2.01, N140 2.02, N125 2.03", "N125": "C126 1.46, C124 1.47, Ta108 2.03"}, "bader_charges_e": {"Ta108": 2.53, "N125": -1.23}, "moments_muB": {"cell": 0.08, "Ta108": 0.0, "N125": 0.0}, "work_function_eV": 2.98, "d_band_centres_from_the_fermi_level_eV": {"Ta108": 0.46}, "dipole_e_Å": 1.12}, {"state": "the arriving gas", "is": "a molecule of NH₂", "stiff_vibrations_per_cm": [1533, 3361, 3453], "bonded_neighbours_Å": {"N153": "H154 1.03, H155 1.03"}, "bader_charges_e": {"N153": -0.67}, "moments_muB": {"molecule": 1.0, "N153": 0.9}, "homo_lumo_gap_eV": {"r²SCAN+rVV10": 3.94}}, {"state": "the surface after the step", "is": "a minimum", "lengths_Å": {"Ta108–N153": 2.01}, "stiff_vibrations_per_cm": [1525, 3498, 3607], "bonded_neighbours_Å": {"Ta108": "N113 1.79, N85 1.98, N153 2.01, N140 2.01", "N153": "H154 1.01, H155 1.01, Ta108 2.01"}, "bader_charges_e": {"Ta108": 2.55, "N153": -1.32}, "moments_muB": {"cell": -0.02, "Ta108": 0.01, "N153": 0.0}, "work_function_eV": 3.23, "cell's_moment_by_method_muB": {"r²SCAN+rVV10": 0.0, "rev-vdW-DF2": 0.0, "RPBE": 0.0}, "dipole_e_Å": 0.99}, {"state": "the leaving gas", "is": "a molecule of C₄H₁₀N", "stiff_vibrations_per_cm": [1327, 1381, 1421, 1436, 2911, 2922, 2929, 2939], "bonded_neighbours_Å": {"N125": "C124 1.43, C126 1.43"}, "bader_charges_e": {"N125": -0.8}, "moments_muB": {"molecule": 1.0, "N125": 0.73}, "homo_lumo_gap_eV": {"r²SCAN+rVV10": 3.21}}]}, "structures": {"about": "Positions in Å of the reacting groups and the atoms that hold them, with the vacuum along +z. The slab is periodic in its plane, so two bonded atoms may be printed a cell apart. The minima and saddles are r²SCAN+rVV10's.", "the surface before the step": "N85 -1.69 5.87 15.96; Ta108 -1.68 5.94 17.97; N113 -0.72 7.32 18.58; C123 -5.03 8.19 19.22; C124 -3.77 7.47 19.67; N125 -3.45 6.25 18.91; C126 -4.50 5.24 19.03; C127 -4.99 4.97 20.44; H128 -5.90 7.53 19.20; H129 -4.91 8.61 18.22; H130 -5.26 9.01 19.91; H131 -3.86 7.23 20.74; H132 -2.92 8.14 19.58; H133 -4.11 4.29 18.64; H134 -5.36 5.49 18.39; H135 -4.16 4.80 21.13; H136 -5.62 4.07 20.44; H137 -5.60 5.79 20.83; N140 -0.74 4.36 18.80", "the surface after the step": "N85 -1.66 5.86 15.92; Ta108 -1.96 5.89 17.88; N113 -0.95 7.16 18.64; N140 -1.27 4.23 18.79; N153 -3.82 6.13 18.60; H154 -4.06 6.60 19.46; H155 -4.67 5.92 18.07"}, "notes_on_the_results": {"doubts": ["The program warned of the electronic state or energy of the surface before the step (changed order, unconfirmed state)."]}, "run_times": ["search for the lowest product with the learned potential PET-MAD and D3(BJ), 2 runs (155 to 168 atoms): 1,151 to 1,272 s each on 16 vCPUs (AMD EPYC).", "first guesses at the step's saddles with the learned potential PET-MAD and D3(BJ) (168 atoms): 547 s on 16 vCPUs (Intel Xeon).", "relaxations with a learned potential, and not DFT (152 atoms): 71 s on one shared H100.", "checks of the proposed structures with the learned potential PET-MAD and D3(BJ) (168 atoms): 108 s on 8 vCPUs (AMD EPYC).", "r²SCAN+rVV10 relaxation in our DFT code, with the learned potential PET-MAD choosing the steps (108 atoms): 159 s on 16 vCPUs (AMD EPYC).", "r²SCAN+rVV10 single point in our DFT code, with a search for lower electronic states (108 atoms): 7,406 s on 16 vCPUs (AMD EPYC).", "r²SCAN+rVV10 relaxation of a molecule in our DFT code, with the learned potential PET-MAD choosing the steps (60 atoms): 490 s on 16 vCPUs (AMD EPYC).", "r²SCAN+rVV10 single point of a molecule in our DFT code, with a search for lower electronic states (60 atoms): 112 s on 16 vCPUs (AMD EPYC).", "r²SCAN+rVV10 relaxation in our DFT code, with the learned potential PET-MAD choosing the steps, 12 runs (140 to 152 atoms): 2,915 to 10,795 s each on 32 vCPUs (AMD EPYC, Intel Xeon).", "r²SCAN+rVV10 single point in our DFT code, with a search for lower electronic states, 12 runs (140 to 152 atoms): 3,100 to 11,437 s each on 32 vCPUs (AMD EPYC, Intel Xeon, Intel Xeon 6975P-C, Intel Xeon Platinum 8488C).", "search for the step's paths with the learned potential PET-MAD and D3(BJ) (155 atoms): 18,219 s on 16 vCPUs (AMD EPYC).", "r²SCAN+rVV10 relaxation of a molecule in our DFT code, with the learned potential PET-MAD choosing the steps, 2 runs (3 to 15 atoms): 33 to 60 s each on 8 vCPUs (AMD EPYC).", "r²SCAN+rVV10 single point of a molecule in our DFT code, with a search for lower electronic states, 2 runs (3 to 15 atoms): 23 to 71 s each on 8 vCPUs (AMD EPYC, Intel Xeon).", "rev-vdW-DF2 single point of a molecule in our DFT code, with a search for lower electronic states, 2 runs (3 to 15 atoms): 13 to 27 s each on 8 vCPUs (AMD EPYC).", "RPBE single point of a molecule in our DFT code, with a search for lower electronic states, 2 runs (3 to 15 atoms): 11 to 17 s each on 8 vCPUs (AMD EPYC).", "rev-vdW-DF2 single point in our DFT code, with a search for lower electronic states, 4 runs (140 to 152 atoms): 327 to 931 s each on 32 vCPUs (AMD EPYC, Intel Xeon).", "RPBE single point in our DFT code, with a search for lower electronic states, 4 runs (140 to 152 atoms): 817 to 1,429 s each on 32 vCPUs (Intel Xeon).", "r²SCAN+rVV10 force constants by finite differences in our DFT code, 4 runs (140 to 152 atoms): 4,873 to 12,796 s each on 32 vCPUs (AMD EPYC, Intel Xeon, Intel Xeon 6975P-C).", "r²SCAN+rVV10 force constants by finite differences in our DFT code, 2 runs (3 to 15 atoms): 62 to 259 s each on 8 vCPUs (AMD EPYC).", "r²SCAN+rVV10 search for saddles and their ends in our DFT code, with the learned potential PET-MAD choosing the steps (155 atoms): 60,226 s on 32 vCPUs (Intel Xeon)."]}